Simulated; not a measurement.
{"material": "VGe₂ on InAlAs₂(001)", "family": "metallic compounds on III–V and II–VI semiconductors", "design": {"semiconductor": "InAlAs2", "face": "(001)", "contact": "VGe2"}, "name": "VGe₂ on InAlAs₂(001)", "semiconductor": "InAlAs2", "semiconductor_face": "(001)", "contact": "VGe2", "contact_structure": "CrSi₂ type", "contact_space_group": "P6_222", "spin": "none, so any magnetic order is left out", "terminating_element": null, "segregated_element": null, "method": "Periodic cells of alternating semiconductor and contact, each with two interfaces and its own orientation of the contact, which takes the strain. The learned potential PET-MAD chose each cell's endings and arrangement. Our DFT code then relaxed all but the semiconductor's middle in r²SCAN (PAW, 480 eV). A barrier joins r²SCAN's Fermi level to the bulk's HSE06 band edges through the electrostatic potential in that middle, with spin–orbit coupling in the valence edge. It and the interface energy are means of the cell's two interfaces. The interface energy is against the bulk semiconductor and the strained contact, whose strain energy is the learned potential's, at the chemical potentials given, which are in the middle of any range that is left free, and against the pure element for any added atoms. That with no reservoir has each cell at the potentials that favour it least, of those that the two crystals allow with the difference between the two mixed elements held as given. A relaxation has settled once its forces are under 0.12 eV/Å and the next step promises under 0.03 eV, or once they are under 0.35 eV/Å and two steps have gained under 0.03 eV.", "check_against_measurements": {"summary": "This method failed its comparison with measurements on such contacts. Against 47 published barriers of cleanly laid contacts on III–V crystals, nearly all pure metals and two on an antimony-covered face, it was 0.30 eV off (root mean square), and 0.19 eV too low on average. The difference between two contacts on one crystal was 0.22 eV off, which is worse than the 0.17 eV of predicting none, though the difference between two semiconductors under one metal did beat that. These compounds, the ordered alloys and interface energies are unchecked. So these values are this method's, and aren't known to be a real contact's.", "properties": {}}, "notes": ["with one cell, the barrier is that of the arrangement found, and another search could give a different one", "arsenic's chemical potential is against its layers as r²SCAN relaxed them, which lie much further apart than in grey arsenic", "every interface is clean and at 0 K; the search lets the outer 3 to 4 Å of each crystal mix, which for a reactive metal can take up most or all of the contact, as that may be only 11 Å thick", "the search is short and can miss the lowest arrangement, and the barriers have no image lowering or band bending", "the k-mesh is shifted to leave out the zone's centre, so states at a band's very edge aren't sampled; a negative barrier means that the Fermi level lies in the band, and its size is rough", "VASP supplied the band edges' small steps from the k-mesh to the true extrema, and the spin–orbit shift", "the two mixed elements' chemical potentials differ as the energies of formation of InAs and AlAs do, or as nearly as the contact allows", "InAlAs₂ is an ordered crystal, which stands for the alloy with equal parts"], "caution": "Some of these results are doubtful; see the notes after them.", "electron_barrier_eV": 0.52, "hole_barrier_eV": 0.84, "hse06_band_gap_eV": 1.36, "interface_energy_J_per_m2": 1.23, "interface_energy_with_no_reservoir_J_per_m2": 1.44, "values_are": "means over the cells", "cells_without_a_result": 0, "barrier_standard_error_eV": 0.18, "barrier_standard_error_is": "from the difference between a cell's two interfaces", "chemical_potentials_against_the_elements_eV": {"In": -0.37, "Al": -0.85, "As": -0.37, "V": -0.19, "Ge": -0.1}, "cells": [{"contact_face": "(0001)", "contact_strains_percent": [4.4, 0.4], "area_angstrom2": 103.6, "formula": "Al24As54Ge67In24V36", "electron_barrier_eV": 0.52, "hole_barrier_eV": 0.84, "interface_energy_J_per_m2": 1.23, "rough_electron_barriers_at_the_semiconductors_upper_and_lower_faces_from_the_field_in_its_middle_eV": [0.34, 0.7], "k_mesh": [4, 2, 1], "largest_force_eV_per_angstrom": 0.097, "relaxation_settled": true, "thickest_mixed_layer_angstrom": 0.7, "contact_atoms": 103, "contact_atoms_over_3.6_angstrom_from_the_semiconductors": 73, "structure_from_the_learned_potential": {"lattice_angstrom": [[-8.311, 0.0, 0.0], [-4.156, -12.467, 0.0], [0.126, 3.332, 40.348]], "species": ["Ge", "V", "Ge", "V", "Ge", "Ge", "V", "Ge", "Ge", "V", "Ge", "Ge", "Ge", "V", "Ge", "V", "V", "V", "V", "Ge", "Ge", "V", "Ge", "Ge", "Ge", "Ge", "Ge", "As", "Ge", "As", "As", "As", "As", "As", "In", "In", "In", "In", "In", "In", "As", "As", "As", "As", "As", "As", "Al", "Al", "Al", "Al", "Al", "Al", "As", "As", "As", "As", "As", "As", "In", "In", "In", "In", "In", "In", "As", "As", "As", "As", "As", "As", "Al", "Al", "Al", "Al", "Al", "Al", "As", "As", "As", "As", "As", "As", "In", "In", "In", "In", "In", "In", "As", "As", "As", "As", "As", "As", "Al", "Al", "Al", "Al", "Al", "Al", "As", "As", "As", "As", "As", "As", "In", "In", "In", "In", "In", "In", "As", "As", "As", "As", "As", "As", "Al", "Al", "Al", "Al", "Al", "Al", "As", "As", "As", "As", "As", "As", "V", "Ge", "Ge", "Ge", "Ge", "V", "Ge", "Ge", "Ge", "Ge", "Ge", "V", "V", "V", "V", "Ge", "Ge", "Ge", "Ge", "Ge", "Ge", "Ge", "Ge", "V", "V", "V", "Ge", "Ge", "V", "V", "Ge", "Ge", "Ge", "Ge", "Ge", "Ge", "Ge", "Ge", "Ge", "Ge", "V", "V", "V", "V", "V", "V", "V", "V", "V", "V", "Ge", "Ge", "Ge", "Ge", "Ge", "Ge", "Ge", "Ge", "Ge", "Ge", "Ge", "Ge", "Ge", "Ge", "Ge", "Ge", "Ge", "Ge", "Ge", "Ge", "V", "V", "V", "V", "V"], "cartesian_positions_angstrom": [[-2.995, -7.244, -15.698], [-8.462, -2.375, -15.741], [-2.856, -2.33, -15.672], [-8.489, -7.319, -15.749], [-9.907, -9.795, -15.68], [-9.814, -4.887, -15.651], [-4.317, -9.776, -15.688], [-5.715, -2.412, -15.559], [-7.062, -9.677, -15.57], [-8.421, -12.334, -15.617], [-5.698, -12.384, -15.512], [-11.11, -12.281, -15.485], [-7.09, -4.724, -15.492], [-4.268, -4.792, -15.6], [-5.752, -7.386, -15.468], [-10.583, -8.491, -13.702], [-2.357, -3.715, -13.663], [-6.324, -10.941, -13.538], [-6.417, -6.049, -13.464], [-3.687, -1.291, -13.504], [-9.172, -6.35, -13.578], [-6.348, -1.23, -13.398], [-8.862, -10.555, -13.499], [-3.785, -6.246, -13.403], [-4.222, -12.274, -13.239], [-8.46, -2.584, -13.244], [-5.197, -3.707, -13.165], [-4.296, -9.618, -13.19], [-6.996, -8.452, -12.484], [-8.205, -4.773, -12.066], [-9.63, -12.117, -11.66], [-7.051, -12.327, -11.538], [-9.514, -8.256, -11.533], [-3.223, -4.226, -11.483], [-6.015, -6.381, -10.592], [-6.266, -2.114, -10.586], [-6.342, -9.889, -10.207], [-2.221, -2.084, -10.148], [-10.198, -6.167, -10.018], [-10.308, -10.22, -9.927], [-8.285, -2.099, -8.781], [-4.24, -10.37, -8.651], [-4.15, -6.306, -8.634], [-4.359, -2.084, -8.614], [-8.011, -6.216, -8.596], [-8.22, -10.355, -8.397], [-8.26, -8.234, -7.177], [-8.261, -4.148, -7.296], [-4.148, -8.32, -7.231], [-4.182, -4.182, -7.298], [-4.196, -0.041, -7.213], [-0.04, -0.04, -7.336], [-10.376, -8.298, -5.898], [-2.067, -4.155, -5.961], [-6.191, -8.308, -5.855], [-6.222, -4.147, -5.896], [-10.455, -12.463, -5.919], [-6.238, -12.494, -5.921], [-10.389, -10.389, -4.298], [-2.078, -6.233, -4.298], [-6.233, -10.389, -4.298], [-6.233, -6.233, -4.298], [-6.233, -2.078, -4.298], [-2.078, -2.078, -4.298], [-8.311, -10.389, -2.695], [-8.311, -6.233, -2.695], [-4.156, -10.389, -2.695], [-4.156, -6.233, -2.695], [-4.156, -2.078, -2.695], [-8.311, -2.078, -2.695], [-8.311, -8.311, -1.348], [-8.311, -4.156, -1.348], [-4.156, -8.311, -1.348], [-4.156, -4.156, -1.348], [-4.156, 0.0, -1.348], [0.0, 0.0, -1.348], [-10.389, -8.311, 0.0], [-2.078, -4.156, 0.0], [-6.233, -8.311, 0.0], [-6.233, -4.156, 0.0], [-10.389, -12.467, 0.0], [-6.233, -12.467, 0.0], [-10.389, -10.389, 1.603], [-2.078, -6.233, 1.603], [-6.233, -10.389, 1.603], [-6.233, -6.233, 1.603], [-6.233, -2.078, 1.603], [-2.078, -2.078, 1.603], [-8.311, -10.389, 3.206], [-8.311, -6.233, 3.206], [-4.156, -10.389, 3.206], [-4.156, -6.233, 3.206], [-4.156, -2.078, 3.206], [-8.311, -2.078, 3.206], [-8.311, -8.311, 4.554], [-8.311, -4.156, 4.554], [-4.156, -8.311, 4.554], [-4.156, -4.156, 4.554], [-4.156, 0.0, 4.554], [0.0, 0.0, 4.554], [-10.389, -8.287, 5.907], [-2.078, -4.144, 5.921], [-6.233, -8.306, 5.908], [-6.236, -4.179, 5.935], [-10.391, -12.498, 5.899], [-6.232, -12.494, 5.897], [-10.445, -10.393, 7.442], [-6.202, -10.405, 7.456], [-2.087, -6.212, 7.524], [-6.198, -2.096, 7.526], [-2.112, -2.074, 7.536], [-6.229, -6.26, 7.553], [-8.33, -10.513, 8.969], [-8.306, -1.999, 9.098], [-4.161, -10.346, 9.105], [-4.14, -6.241, 9.148], [-8.33, -6.27, 9.184], [-4.156, -2.134, 9.21], [-8.428, -8.543, 10.363], [-8.205, -4.055, 10.421], [-8.314, -12.468, 10.473], [-4.178, -12.393, 10.477], [-4.206, -8.287, 10.502], [-4.098, -4.236, 10.572], [-6.409, -8.107, 11.68], [-6.25, -12.368, 11.8], [-1.881, -4.483, 11.783], [-10.398, -8.722, 11.838], [-6.245, -3.999, 11.894], [-10.401, -12.253, 11.918], [-8.325, -6.379, 12.03], [-9.052, -2.668, 13.85], [-7.641, -10.246, 13.851], [-4.177, -6.475, 13.868], [-4.796, -10.094, 13.886], [-10.352, -10.421, 13.909], [-3.537, -2.773, 13.903], [-9.404, -7.622, 13.895], [-7.214, -5.257, 13.916], [-4.78, -0.296, 14.014], [-7.732, -0.254, 14.021], [-6.314, -2.514, 13.996], [-6.325, -7.837, 14.072], [-2.039, -5.119, 14.109], [-2.104, -0.262, 14.147], [-3.457, -10.19, 16.052], [-4.774, -7.761, 16.064], [-8.977, -10.225, 16.075], [-4.872, -2.763, 16.075], [-3.591, -5.198, 16.086], [-7.695, -2.739, 16.095], [-7.738, -7.763, 16.094], [-8.925, -5.204, 16.111], [-6.249, -10.242, 16.108], [-2.112, -2.728, 16.134], [-6.254, -0.218, 16.171], [-0.697, -0.182, 16.214], [-3.516, -0.286, 16.217], [-10.432, -7.688, 16.192], [-6.236, -5.248, 16.206], [-11.07, -8.971, 18.274], [-6.9, -6.544, 18.249], [-2.765, -3.991, 18.255], [-6.907, -1.508, 18.254], [-6.892, -11.43, 18.289], [-5.573, -8.967, 18.248], [-9.762, -6.441, 18.262], [-5.601, -3.972, 18.274], [-1.471, -1.51, 18.293], [-9.746, -11.427, 18.262], [-8.327, -8.98, 18.295], [-4.18, -6.49, 18.296], [-8.331, -3.962, 18.288], [-4.197, -1.523, 18.299], [-4.154, -11.409, 18.282], [-10.399, -10.213, 20.424], [-6.26, -7.723, 20.427], [-2.109, -5.231, 20.404], [-6.258, -2.729, 20.41], [-2.111, -0.235, 20.41], [-7.647, -10.207, 20.451], [-3.5, -7.716, 20.438], [-7.634, -5.239, 20.395], [-3.517, -2.746, 20.436], [-7.638, -0.219, 20.401], [-9.016, -7.727, 20.44], [-4.873, -5.243, 20.415], [-9.001, -2.751, 20.431], [-4.864, -0.242, 20.415], [-4.846, -10.207, 20.434], [-9.022, -10.229, 22.627], [-4.879, -7.767, 22.631], [-9.029, -5.196, 22.527], [-4.907, -2.76, 22.649], [-0.72, -0.245, 22.54], [-7.621, -7.717, 22.637], [-3.503, -5.256, 22.554], [-7.602, -2.693, 22.606], [-3.502, -0.3, 22.57], [-3.455, -10.18, 22.621], [-6.235, -10.204, 22.586], [-10.424, -7.747, 22.597], [-6.257, -5.214, 22.57], [-2.106, -2.732, 22.547], [-6.258, -0.242, 22.579]]}, "structure_relaxed_in_r2scan": {"lattice_angstrom": [[-8.311, 0.0, 0.0], [-4.156, -12.467, 0.0], [0.137, 3.294, 40.395]], "species": ["Ge", "V", "Ge", "V", "Ge", "Ge", "V", "Ge", "Ge", "V", "Ge", "Ge", "Ge", "V", "Ge", "V", "V", "V", "V", "Ge", "Ge", "V", "Ge", "Ge", "Ge", "Ge", "Ge", "As", "Ge", "As", "As", "As", "As", "As", "In", "In", "In", "In", "In", "In", "As", "As", "As", "As", "As", "As", "Al", "Al", "Al", "Al", "Al", "Al", "As", "As", "As", "As", "As", "As", "In", "In", "In", "In", "In", "In", "As", "As", "As", "As", "As", "As", "Al", "Al", "Al", "Al", "Al", "Al", "As", "As", "As", "As", "As", "As", "In", "In", "In", "In", "In", "In", "As", "As", "As", "As", "As", "As", "Al", "Al", "Al", "Al", "Al", "Al", "As", "As", "As", "As", "As", "As", "In", "In", "In", "In", "In", "In", "As", "As", "As", "As", "As", "As", "Al", "Al", "Al", "Al", "Al", "Al", "As", "As", "As", "As", "As", "As", "V", "Ge", "Ge", "Ge", "Ge", "V", "Ge", "Ge", "Ge", "Ge", "Ge", "V", "V", "V", "V", "Ge", "Ge", "Ge", "Ge", "Ge", "Ge", "Ge", "Ge", "V", "V", "V", "Ge", "Ge", "V", "V", "Ge", "Ge", "Ge", "Ge", "Ge", "Ge", "Ge", "Ge", "Ge", "Ge", "V", "V", "V", "V", "V", "V", "V", "V", "V", "V", "Ge", "Ge", "Ge", "Ge", "Ge", "Ge", "Ge", "Ge", "Ge", "Ge", "Ge", "Ge", "Ge", "Ge", "Ge", "Ge", "Ge", "Ge", "Ge", "Ge", "V", "V", "V", "V", "V"], "cartesian_positions_angstrom": [[-2.988, -7.222, -15.7], [-8.466, -2.327, -15.721], [-2.835, -2.318, -15.666], [-8.498, -7.281, -15.76], [-9.908, -9.747, -15.675], [-9.824, -4.841, -15.642], [-4.321, -9.736, -15.69], [-5.732, -2.366, -15.58], [-7.086, -9.65, -15.559], [-8.445, -12.262, -15.627], [-5.755, -12.261, -15.536], [-11.12, -12.25, -15.511], [-7.097, -4.717, -15.49], [-4.265, -4.738, -15.584], [-5.779, -7.346, -15.458], [-10.606, -8.479, -13.677], [-2.354, -3.668, -13.643], [-6.363, -10.883, -13.494], [-6.424, -6.003, -13.432], [-3.732, -1.311, -13.527], [-9.2, -6.325, -13.594], [-6.366, -1.194, -13.444], [-8.932, -10.63, -13.522], [-3.83, -6.246, -13.389], [-4.283, -12.308, -13.287], [-8.427, -2.584, -13.192], [-5.24, -3.69, -13.123], [-4.287, -9.618, -13.18], [-7.039, -8.435, -12.478], [-8.208, -4.808, -12.027], [-9.661, -12.153, -11.632], [-7.077, -12.326, -11.544], [-9.538, -8.274, -11.511], [-3.266, -4.299, -11.494], [-6.002, -6.447, -10.589], [-6.264, -2.169, -10.592], [-6.315, -9.826, -10.224], [-2.208, -2.096, -10.221], [-10.173, -6.188, -9.992], [-10.283, -10.239, -9.9], [-8.291, -2.125, -8.794], [-4.232, -10.389, -8.643], [-4.14, -6.314, -8.628], [-4.326, -2.107, -8.641], [-7.987, -6.227, -8.577], [-8.181, -10.382, -8.399], [-8.251, -8.249, -7.178], [-8.258, -4.159, -7.289], [-4.142, -8.333, -7.23], [-4.174, -4.194, -7.295], [-4.178, -0.064, -7.217], [-0.027, -0.052, -7.34], [-10.369, -8.306, -5.89], [-2.064, -4.156, -5.945], [-6.185, -8.314, -5.846], [-6.216, -4.143, -5.887], [-10.441, -12.47, -5.917], [-6.225, -12.497, -5.912], [-10.389, -10.389, -4.298], [-2.078, -6.233, -4.298], [-6.233, -10.389, -4.298], [-6.233, -6.233, -4.298], [-6.233, -2.078, -4.298], [-2.078, -2.078, -4.298], [-8.311, -10.389, -2.695], [-8.311, -6.233, -2.695], [-4.156, -10.389, -2.695], [-4.156, -6.233, -2.695], [-4.156, -2.078, -2.695], [-8.311, -2.078, -2.695], [-8.311, -8.311, -1.348], [-8.311, -4.156, -1.348], [-4.156, -8.311, -1.348], [-4.156, -4.156, -1.348], [-4.156, 0.0, -1.348], [0.0, 0.0, -1.348], [-10.389, -8.311, 0.0], [-2.078, -4.156, 0.0], [-6.233, -8.311, 0.0], [-6.233, -4.156, 0.0], [-10.389, -12.467, 0.0], [-6.233, -12.467, 0.0], [-10.389, -10.389, 1.603], [-2.078, -6.233, 1.603], [-6.233, -10.389, 1.603], [-6.233, -6.233, 1.603], [-6.233, -2.078, 1.603], [-2.078, -2.078, 1.603], [-8.311, -10.389, 3.206], [-8.311, -6.233, 3.206], [-4.156, -10.389, 3.206], [-4.156, -6.233, 3.206], [-4.156, -2.078, 3.206], [-8.311, -2.078, 3.206], [-8.311, -8.311, 4.554], [-8.311, -4.156, 4.554], [-4.156, -8.311, 4.554], [-4.156, -4.156, 4.554], [-4.156, 0.0, 4.554], [0.0, 0.0, 4.554], [-10.388, -8.281, 5.906], [-2.078, -4.153, 5.919], [-6.233, -8.302, 5.903], [-6.236, -4.184, 5.931], [-10.391, -12.494, 5.894], [-6.232, -12.492, 5.893], [-10.445, -10.391, 7.443], [-6.19, -10.403, 7.458], [-2.082, -6.216, 7.541], [-6.194, -2.094, 7.517], [-2.115, -2.079, 7.528], [-6.236, -6.264, 7.558], [-8.324, -10.534, 8.947], [-8.306, -1.985, 9.067], [-4.155, -10.338, 9.109], [-4.15, -6.25, 9.147], [-8.325, -6.263, 9.194], [-4.158, -2.151, 9.197], [-8.423, -8.556, 10.318], [-8.216, -4.022, 10.399], [-8.319, -12.487, 10.46], [-4.163, -12.397, 10.465], [-4.197, -8.287, 10.523], [-4.106, -4.25, 10.569], [-6.426, -8.145, 11.678], [-6.246, -12.403, 11.763], [-1.884, -4.496, 11.751], [-10.363, -8.692, 11.814], [-6.258, -4.001, 11.865], [-10.392, -12.258, 11.867], [-8.347, -6.38, 12.081], [-9.044, -2.653, 13.86], [-7.66, -10.27, 13.856], [-4.195, -6.444, 13.855], [-4.781, -10.072, 13.88], [-10.346, -10.424, 13.859], [-3.526, -2.757, 13.888], [-9.436, -7.615, 13.918], [-7.202, -5.245, 13.924], [-4.799, -0.314, 13.986], [-7.72, -0.238, 13.995], [-6.331, -2.509, 13.96], [-6.356, -7.79, 14.046], [-2.021, -5.125, 14.088], [-2.104, -0.277, 14.104], [-3.46, -10.164, 16.042], [-4.803, -7.763, 16.05], [-9.0, -10.273, 16.063], [-4.864, -2.779, 16.059], [-3.561, -5.184, 16.078], [-7.68, -2.681, 16.084], [-7.73, -7.766, 16.094], [-8.944, -5.187, 16.106], [-6.263, -10.217, 16.074], [-2.096, -2.751, 16.117], [-6.255, -0.231, 16.143], [-0.695, -0.177, 16.182], [-3.51, -0.276, 16.186], [-10.452, -7.688, 16.204], [-6.222, -5.228, 16.207], [-11.092, -8.985, 18.283], [-6.909, -6.519, 18.247], [-2.773, -3.983, 18.27], [-6.926, -1.491, 18.265], [-6.923, -11.433, 18.284], [-5.576, -8.961, 18.254], [-9.753, -6.441, 18.259], [-5.583, -3.95, 18.283], [-1.441, -1.495, 18.285], [-9.728, -11.438, 18.272], [-8.342, -8.983, 18.277], [-4.18, -6.478, 18.275], [-8.324, -3.965, 18.277], [-4.191, -1.496, 18.303], [-4.161, -11.432, 18.293], [-10.405, -10.21, 20.451], [-6.259, -7.722, 20.437], [-2.109, -5.217, 20.42], [-6.251, -2.722, 20.441], [-2.106, -0.24, 20.431], [-7.657, -10.218, 20.469], [-3.507, -7.719, 20.444], [-7.645, -5.241, 20.41], [-3.518, -2.75, 20.458], [-7.649, -0.236, 20.43], [-9.001, -7.716, 20.446], [-4.868, -5.225, 20.429], [-8.993, -2.725, 20.443], [-4.854, -0.228, 20.441], [-4.849, -10.187, 20.454], [-9.018, -10.232, 22.662], [-4.87, -7.764, 22.645], [-9.03, -5.211, 22.555], [-4.892, -2.768, 22.696], [-0.703, -0.255, 22.59], [-7.63, -7.685, 22.661], [-3.508, -5.236, 22.588], [-7.608, -2.675, 22.643], [-3.5, -0.277, 22.612], [-3.474, -10.169, 22.657], [-6.235, -10.197, 22.648], [-10.428, -7.741, 22.625], [-6.264, -5.207, 22.6], [-2.09, -2.734, 22.586], [-6.265, -0.225, 22.616]]}}], "notes_on_the_results": {"notes": ["in cell 1 the two interfaces together are rich in the semiconductor's anions, as the search could choose among a face's endings and add atoms; a real contact with fewer to draw on could have another barrier", "the search could add or remove atoms at the chemical potentials given, as if from a reservoir, and the interface energy includes what that gained; had the two crystals been their only source, with pure elements left over or the alloy's proportions shifted, the same cells would give 1.44 J/m², or less if those elements reacted in turn", "along (001) this ordered alloy is a stack of pure planes, and the search tried only three of each face's four endings, so which parent compound's layer meets the contact, and a surplus of up to a plane, may come from that limit or from only a slight preference"]}, "run_times": ["structure search with the learned potential PET-MAD (205 atoms): 700 s on 16 vCPUs (Intel Xeon).", "r²SCAN relaxation in our DFT code (205 atoms): 371 s on 60 vCPUs (AMD EPYC).", "r²SCAN single point in our DFT code (205 atoms): 422 s on 60 vCPUs (AMD EPYC)."]}